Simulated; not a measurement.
{"material": "amorphous As₃₃Sb₂₆Se₄₁", "nominal_atomic_percent": {"As": 33.0, "Sb": 26.0, "Se": 41.0}, "how_its_cells_were_made": "A learned potential (a NEP) cooled 6 melts of about 100 atoms (starting temperature 1200 K) at 0.7 K/ps, under 0.3 GPa, and another, PET-MAD, annealed them. VASP, in r²SCAN+rVV10 without spin, then relaxed each glass's atoms and volume at 0 K. The melts were cooled under a load, which was chosen to bring six trial glasses near their measured densities. So fast a quench leaves more disorder than a real glass has, and the composition may really crystallise or unmix.", "cell": "Number 6 of 6. One cell's values scatter about the glass's.", "atoms_in_the_cell": {"As": 34, "Sb": 26, "Se": 42}, "structure": {"method": "A learned potential's quench, last relaxed in r²SCAN+rVV10 by our DFT code.", "cubic_cell_side_angstrom": 14.395, "positions_angstrom": {"As": [[8.17, 12.15, 1.57], [7.89, 5.9, 9.42], [7.92, 8.37, 8.83], [5.73, 2.86, 2.9], [7.9, 7.1, 4.71], [7.59, 0.21, 9.04], [4.72, 4.13, 13.92], [5.55, 7.01, 3.68], [6.25, 6.9, 1.31], [5.4, 4.65, 4.54], [2.33, 7.71, 5.65], [12.37, 4.04, 4.06], [7.01, 5.29, 11.65], [13.7, 7.29, 3.02], [7.53, 3.74, 1.46], [0.32, 9.52, 3.37], [10.8, 5.19, 2.52], [12.94, 11.96, 4.65], [5.3, 14.34, 8.13], [13.83, 5.82, 5.02], [1.53, 6.52, 1.95], [4.18, 6.5, 0.0], [10.66, 7.43, 12.22], [13.56, 2.84, 2.22], [8.47, 1.58, 0.68], [12.17, 1.03, 13.09], [12.75, 0.02, 4.41], [3.9, 9.58, 6.2], [0.38, 9.27, 5.84], [9.02, 3.73, 3.43], [7.74, 4.72, 5.35], [1.51, 12.62, 13.03], [2.57, 8.5, 3.28], [13.21, 7.47, 10.43]], "Sb": [[10.71, 11.06, 1.43], [11.73, 10.89, 6.85], [5.88, 13.51, 4.26], [6.24, 9.55, 0.78], [0.56, 13.96, 9.47], [9.15, 3.41, 7.98], [5.15, 7.21, 11.94], [13.35, 9.96, 12.12], [4.81, 3.33, 9.02], [1.26, 2.05, 13.66], [9.91, 2.12, 11.91], [1.81, 10.04, 9.26], [10.79, 13.18, 9.98], [0.89, 4.54, 9.14], [6.86, 12.58, 10.64], [10.92, 7.63, 3.61], [6.28, 0.73, 13.78], [1.7, 1.97, 6.81], [11.49, 0.47, 6.77], [3.65, 11.05, 12.62], [8.88, 0.01, 2.87], [1.86, 4.96, 4.17], [8.71, 6.14, 13.53], [10.94, 6.1, 9.54], [2.93, 14.29, 1.68], [12.54, 6.62, 14.02]], "Se": [[10.79, 5.19, 7.02], [9.89, 8.56, 1.45], [7.99, 13.45, 12.8], [2.15, 9.11, 11.73], [9.94, 12.76, 6.92], [2.93, 0.15, 12.69], [11.43, 0.22, 2.4], [10.73, 9.78, 12.48], [12.78, 11.62, 9.16], [10.3, 8.49, 8.69], [6.91, 8.98, 12.7], [9.0, 11.27, 10.18], [3.73, 3.32, 1.58], [7.17, 11.26, 3.62], [5.33, 13.36, 1.08], [4.17, 9.2, 8.58], [0.41, 13.98, 6.88], [0.06, 4.39, 0.69], [13.81, 8.89, 14.39], [2.84, 4.7, 7.47], [2.81, 3.82, 12.44], [13.88, 2.04, 11.73], [5.86, 5.61, 8.19], [2.24, 1.62, 9.37], [6.96, 2.08, 10.4], [13.89, 3.36, 7.29], [14.1, 5.96, 12.02], [3.3, 13.31, 4.08], [2.69, 12.42, 9.77], [12.0, 13.14, 12.37], [9.35, 1.67, 6.04], [10.55, 4.22, 13.33], [10.71, 11.3, 3.99], [5.77, 12.48, 6.67], [1.09, 2.49, 3.65], [7.12, 8.51, 6.55], [11.1, 2.77, 9.67], [1.95, 11.07, 6.3], [3.69, 9.93, 0.58], [5.32, 1.96, 6.8], [1.22, 12.44, 1.03], [0.32, 7.11, 8.59]]}}, "density": {"method": "The volume that VASP's r²SCAN+rVV10 gave after the learned potential's quench.", "known_error": "It was about 4% under the measured density in 32 chalcogenide glasses and films.", "g_per_cm3": 5.03}, "thermal_conductivity": {"method": "Calculated by the harmonic theory of Allen and Feldman, in r²SCAN+rVV10 without spin, by our plane-wave PAW DFT code. That relaxed the cell's atoms again at its volume, to 0.003 eV/Å, and found its force constants by perturbation theory, at 300 eV and Γ. They were interpolated to 4×4×4 wavevectors, with the long-ranged forces of the Born charges. A mode's diffusivity sums its couplings to the others by the heat flux, and we gave that sum's delta function a Gaussian's standard deviation of 0.35 meV, which is four spacings of the lower half of the modes. The modes have Bose–Einstein statistics, and the structure is frozen at every temperature. Anharmonicity, the long free paths of sound waves, any electrons' heat and a film's interfaces are left out.", "known_error": "It usually reads low, and it failed its check on changes. For about 35 chalcogenide glasses and films at room temperature, it gave a median of about 0.75 of the measured value, and 0.6 to 1.15 for eight in ten. Most bulk selenides read about 0.7, as did Ge₂Sb₂Te₅, the best-measured film, while one laboratory's films and two Te-rich glasses mostly read high. It followed the changes among bulk Ge–Ga–Se glasses, but among like tellurides it did worse than assuming none. Other temperatures are unchecked, and many such glasses soften or crystallise below 600 K.", "cautions": ["Some of these results are doubtful; see the notes after them."], "at_300_k_w_per_m_k": 0.153, "along_x_y_and_z_at_300_k_w_per_m_k": [0.139, 0.164, 0.154], "by_temperature_w_per_m_k": {"100 K": 0.139, "150 K": 0.147, "200 K": 0.15, "250 K": 0.152, "300 K": 0.153, "400 K": 0.154, "500 K": 0.154, "600 K": 0.154}, "notes_on_the_results": {"cautions": ["In this cell, some interpolated modes away from Γ are imaginary, and are left out."]}}, "dielectric_response": {"method": "Perturbation theory in r²SCAN+rVV10 by our DFT code, on one shifted k-point, with the ions' part from the harmonic modes at Γ. One soft mode can dominate that part in a cell.", "known_error": "These weren't checked against measurements, and defect levels in a quenched cell's gap can inflate them. In 99 chalcogenide cells the electronic constant was a median 6% above that of a method in VASP, and the static one 9%. In this cell, the program warned that the k-points may be too few for this response.", "electronic_dielectric_constant": 12.5, "static_dielectric_constant": 23.0, "mean_born_charges_e": {"As": 0.25, "Sb": 2.66, "Se": -1.85}}, "run_times": ["r²SCAN+rVV10 relaxation, perturbation theory with a field and Allen–Feldman sums in our DFT code (102 atoms): 1,241 s on 16 vCPUs (AMD EPYC)."]}